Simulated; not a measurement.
{"formula": "KSnO(PO4)", "space_group": "Pna2_1", "property": "point defect", "of": {"defect": "O vacancy", "site": ["O", "4a", 0.2357, 0.5352, 0.6781]}, "method": {"name": "DD-RSH-CAM supercell at one k-point, with the atoms held where r²SCAN left them after a search in PBEsol, and corrected for its size", "program": "VASP 6.6.1, with our DFT code for the band gap and the permittivities, and pydefect 0.10.1 for the correction", "known_error": "Seven anion vacancies' levels were 0.2 eV from measured ones on average."}, "notes": ["The remaining notes are on the crystal's structure and ground state.", "The gap in r²SCAN is typically 20 to 30% too narrow, by our tests."], "caution": "Some of these results are doubtful; see the notes after them.", "structure": {"cell": {"a": 13.192, "b": 6.553, "c": 10.789}, "sites": [["K", "4a", 0.1099, 0.1955, 0], ["K", "4a", 0.1271, 0.7757, 0.2575], ["Sn", "4a", 0.1271, 0.4978, 0.5536], ["Sn", "4a", 0.2482, 0.7548, 0.8029], ["P", "4a", 0.0009, 0.6575, 0.8035], ["P", "4a", 0.1762, 0.0012, 0.5508], ["O", "4a", 0.0133, 0.4884, 0.4151], ["O", "4a", 0.0135, 0.5212, 0.6868], ["O", "4a", 0.0923, 0.206, 0.2823], ["O", "4a", 0.0924, 0.7971, 0.8254], ["O", "4a", 0.1059, 0.8164, 0.529], ["O", "4a", 0.1073, 0.1859, 0.5739], ["O", "4a", 0.2282, 0.4847, 0.4168], ["O", "4a", 0.2357, 0.5352, 0.6781], ["O", "4a", 0.245, 0.0276, 0.4364], ["O", "4a", 0.2495, 0.9685, 0.6598]], "relaxed_in": "r²SCAN", "starting_structure": "a calculated one from the Materials Project"}, "values": {"host_band_gap_eV": 7.8, "stable_charges": [2, 0, -1, -2], "transition_levels": [{"charges": "+2/0", "above_valence_band_eV": 4.13, "below_conduction_band_eV": 3.67}, {"charges": "0/-1", "above_valence_band_eV": 6.38, "below_conduction_band_eV": 1.42}, {"charges": "-1/-2", "above_valence_band_eV": 6.54, "below_conduction_band_eV": 1.26}]}, "ground_state": {"method": "r²SCAN", "program": "our DFT code", "energy_above_hull_meV_per_atom": 0, "magnetic_order": "none"}, "notes_on_the_results": {"notes": ["Charges from +2 to −2 were calculated, in a supercell of 128 atoms whose images lie 12.6 Å apart. There, at one mean-value k-point, away from Γ, VASP relaxed 15 defect structures with PBEsol, and then, with r²SCAN, the best at each charge that the defect held. A relaxation stops, often at its first step in the second functional, once it is predicted to gain under 4 meV more in the first or 8 meV in the second, and that gain is counted. One that runs out of steps may have up to 50 meV left. The size correction (after Kumagai and Oba) uses a static permittivity of 6.8 to 8.5 by axis. Of three sites it is on the one that is lowest at a charge of +2, by 0.07 and 0.58 eV in PBEsol. Its other charges were started only there, and on another site its levels may differ. Of the ten sites that O has, only three were calculated.", "VASP then ran DD-RSH-CAM on five of the defect's structures and on the perfect cell, with the atoms held. Those are the states that were stable in r²SCAN or might become so, and the hybrid hasn't tested any other charge. The valence-band top is the perfect cell's highest level, moved by r²SCAN's step from its k-point to the true top, and the gap of 7.8 eV is DD-RSH-CAM's by our DFT code. These values leave out spin–orbit coupling, which hardly changes the ground state's gap. DD-RSH-CAM's share of exact exchange falls from 100% at short range to 37% at long range, which is the inverse of the crystal's electronic permittivity, and is half way between at 0.4 Å.", "As the Fermi level rises through the gap, the defect's charge goes from +2 to 0, then −1, then −2. (+2/0) lies 4.13 eV above the valence-band top and 3.67 eV below the conduction-band bottom. It takes more than one electron at once (negative U), and there the charge +1 lies 0.22 eV higher. (0/−1) lies 6.38 eV above the valence-band top and 1.42 eV below the conduction-band bottom. (−1/−2) lies 6.54 eV above the valence-band top and 1.26 eV below the conduction-band bottom.", "Counting from the valence-band top, the study from r²SCAN's energies, in HSE06's gap of 5.2 eV, has (+2/0) at 2.30 eV; (0/−1) at 4.59 eV; (−1/−2) at 4.76 eV. That puts (+2/0) 2.88 eV, (0/−1) 0.60 eV and (−1/−2) 0.42 eV below HSE06's conduction-band bottom.", "At a charge of +2, its 2 nearest Sn (at first 1.98 Å away) move about 0.35 Å outwards. At a charge of 0, its 2 nearest Sn (at first 1.98 Å away) move about 0.2 Å inwards. At a charge of −1, with one unpaired electron and 58% of the atoms' spin on two Sn, its 2 nearest Sn (at first 1.98 Å away) move about 0.15 Å inwards. At a charge of −2, its 2 nearest Sn (at first 1.98 Å away) move by up to 0.3 Å inwards.", "At a charge of +1, DD-RSH-CAM leaves a force of 1.3 eV/Å, net of any in the perfect cell, on an atom of a localised state that misses being stable by 0.22 eV, so that state might gain up to some tenths of an eV by relaxing.", "The charge −1 is stable by only 0.08 eV, which is within this method's error, so it may not be stable at all. In the study in r²SCAN, the last electron at a charge of −2 is bound hardly more deeply, if at all, than one that traps itself in the perfect crystal, which gains 0.40 eV with its self-interaction avoided. So it may belong or pass to the host, and that charge may not be stable. In our tests on nine oxides of Zn, Cd or main-group metals, DD-RSH-CAM's gap was always wider than the measured one, by 0.7 eV on average. So this gap may be too wide, and levels may lie nearer one edge or both than is given."]}, "run_times": {"this_property": ["Our DFT code, r²SCAN DFPT permittivity and Born charges with their ground state (64 atoms, 12 k-points, further k-points of its own for the field's response): 3.2 min on 16 vCPUs (Intel Xeon).", "Our DFT code, RPA@r²SCAN dielectric matrix at one q-point with its ground state (64 atoms, 2 k-points, 3,890 empty bands, 100 eV screening cutoff): 14 min on 16 vCPUs (Intel Xeon).", "Our DFT code, DD-RSH-CAM single point (64 atoms, 8 k-points): 7.3 min on 32 vCPUs (Intel Xeon).", "Our DFT code, r²SCAN single point (64 atoms, 12 k-points): 13 s on 16 vCPUs (Intel Xeon).", "Our DFT code, HSE06 single point (64 atoms, 8 k-points): 2.7 min on 32 vCPUs (Intel Xeon).", "Our DFT code, r²SCAN single point with band energies (64 atoms, 45 k-points, bands at 4 k-points): 51 s on 16 vCPUs (Intel Xeon).", "Our DFT code, r²SCAN DFPT Γ-point phonons, permittivity and Born charges with their ground state (64 atoms, 12 k-points, further k-points of its own for the field's response): 6.8 min on 16 vCPUs (AMD EPYC).", "pydefect, finite-size charge corrections, 20 runs: 2 to 4 s each on 4 vCPUs, summing to 61 s.", "Its runs, timed or not, include those on the perfect crystal, and the semilocal search for the defect's structures."]}}